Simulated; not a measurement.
{"formula": "Zr3Sn2Se8", "space_group": "C2/m", "property": "point defect", "of": {"defect": "Se on Sn's site"}, "method": {"name": "r²SCAN+rVV10 supercell at one k-point, searched from several starting structures in PBEsol, corrected for its size, and set against HSE06's band edges", "program": "VASP 6.6.1, with our DFT code for the band edges and the permittivity, and pydefect 0.10.1 for the correction"}, "notes": ["Charges from +2 to 0 were calculated, in a supercell of 52 atoms whose images lie 10.2 Å apart. There, at one mean-value k-point, away from Γ, VASP relaxed twelve defect structures with PBEsol, and then, with r²SCAN+rVV10, the best at each charge that the defect held. A relaxation stops, often at its first step in the second functional, once it is predicted to gain under 4 meV more in the first or 8 meV in the second, and that gain is counted. One that runs out of steps may have up to 50 meV left. The size correction (after Kumagai and Oba) uses a static permittivity of 35 to 97 by axis."], "caution": "Some of these results are doubtful; see the notes after them.", "structure": {"cell": {"a": 14.494, "b": 7.68, "c": 6.749, "beta": 107.25}, "sites": [["Zr", "2a", 0, 0, 0], ["Zr", "4h", 0, 0.2623, 0.5], ["Sn", "4i", 0.2513, 0, 0.8341], ["Se", "4i", 0.1093, 0, 0.3982], ["Se", "4i", 0.3835, 0, 0.5614], ["Se", "8j", 0.1119, 0.2426, 0.9013]], "relaxed_in": "r²SCAN+rVV10", "starting_structure": "a calculated one from the Alexandria database"}, "values": {"host_band_gap_eV": 0.9, "stable_charges": [0], "further_charges_may_be_stable": true, "transition_levels": [], "formation_energy_with_fermi_level_at_valence_band_top_eV": {"+2": 1.82, "+1": 1.54, "0": 1.18}, "formation_energy_with_fermi_level_in_mid_gap_eV": 1.18, "growth_for_these_energies": {"favours_the_defect": "most", "chemical_potentials_from_elements_at_0_K_eV": {"Se": -0.36, "Sn": -0.6}, "in_equilibrium_with": ["the phases into which the crystal would decompose, in its place", "solid ZrSe₂ from the Materials Project", "solid ZrSnSe₃ (structure by analogy)", "solid SnSe₂ from the Materials Project"]}, "opposite_growth": {"chemical_potentials_from_elements_at_0_K_eV": {"Se": -0.97, "Sn": 0.0}, "in_equilibrium_with": ["the phases into which the crystal would decompose, in its place", "elemental Sn", "solid ZrSe₂ from the Materials Project", "solid ZrSnSe₃ (structure by analogy)"], "adds_to_formation_energy_eV": 1.21}}, "ground_state": {"method": "r²SCAN+rVV10", "program": "our DFT code", "energy_above_hull_meV_per_atom": 82, "magnetic_order": "none"}, "notes_on_the_results": {"notes": ["Aligned by the mean electrostatic potential, HSE06's valence-band top lies 0.14 eV below r²SCAN+rVV10's, and its conduction-band bottom 0.17 eV above r²SCAN+rVV10's, whose gap is 0.59 eV with the supercell's settings. These values leave out spin–orbit coupling, which hardly changes the ground state's gap. Unless it is said below, a deep level stays put while those edges move, so its depth changes by that edge's shift.", "The defect is neutral at every Fermi level, with no level in the gap. No positive state was found to be stable in the gap (though the crossing (+1/0) lies only 0.36 eV inside the valence band).", "At a charge of 0, it has 4 Se at 2.46 to 2.93 Å, where Sn had 6 Se at 2.88 to 3.05 Å (of which 2 Se are now 3.68 to 3.87 Å away), and lies 1.0 Å off the site.", "At a charge of +2 it or the atoms near it can rearrange, but the best such structure that was found misses being stable by 0.64 eV where it comes nearest: it has 3 Se at 2.40 to 2.47 Å, where Sn had 6 Se at 2.88 to 3.05 Å (of which 3 Se are now 3.78 to 3.84 Å away), and lies 1.2 Å off the site.", "These energies put the crystal 82 meV per atom above its competing phases of other formulas, so it is taken as level with them, which narrows the chemical potentials' range or fixes them.", "No run was made at a negative charge, since the search stops where PBEsol shows no level of the defect's own for more electrons, so such a state isn't ruled out.", "No growth is in equilibrium with so unstable a crystal. Its own atoms' chemical potentials are on average 0.08 eV higher than those that are used, and one element's may be many times that, which would shift the formation energies, but not the levels.", "At a charge of +1, where it isn't stable, the last carriers may be the band's own, which only so small a cell holds near the defect. Only the nearest neighbours are listed, so longer bonds may be left out.", "The remaining notes are on the crystal's structure and ground state.", "At its size, the gap in r²SCAN+rVV10 is typically 20 to 40% too narrow, by our tests, and can be under half the real one."], "on_the_method": {"known_error": "This sort of defect wasn't checked systematically, but donors' levels deeper than 0.1 eV were 0.4 eV from measured ones on average, and anion vacancies' 0.6 eV; formation energies were 0.5 eV off for Schottky and Frenkel pairs, nearly all in halides, and a like calculation of neutral oxygen vacancies was 0.8 eV off."}}, "run_times": {"this_property": ["Our DFT code, r²SCAN single point, 2 runs (13 atoms): 13 s (30 k-points) and 20 s (120 k-points) on 4 vCPUs (Intel Xeon).", "Our DFT code, r²SCAN single point with band energies, 2 runs (13 atoms, 72 k-points): 12 s (bands at 37 k-points) and 16 s (bands at 117 k-points) on 16 vCPUs (AMD EPYC).", "Our DFT code, r²SCAN single point with band energies, 2 runs (13 atoms): 17 s (60 k-points, bands at 4 k-points) and 19 s (72 k-points, bands at 17 k-points) on 4 vCPUs.", "Our DFT code, HSE06 single point with band energies (13 atoms, 48 k-points, bands at 3 k-points): 7.1 min on 16 vCPUs (Intel Xeon).", "Our DFT code, r²SCAN DFPT Γ-point phonons, permittivity and Born charges with their ground state (13 atoms, 72 k-points, 252-point k-mesh for the density and further k-points of its own for the field's response): 5.4 min on 16 vCPUs (Intel Xeon).", "pydefect, finite-size charge corrections, 10 runs: 2 to 3 s each on 4 vCPUs (AMD EPYC), summing to 24 s.", "Its runs, timed or not, include those on the perfect crystal, and any on an element, but not those behind its hull of competing phases."]}}